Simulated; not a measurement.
{"formula": "ScMg2In4", "space_group": "Cmmm", "property": "Bader charges", "method": {"name": "r²SCAN, with Bader's analysis of the density", "program": "our DFT code", "known_error": "In our tests on over 100 crystals, our DFT code's and VASP's mean charges of an element differed by 0.01 e in the median, and by about 0.3 e at most, in perchlorates, where our DFT code's match a calculation with all the electrons."}, "notes": ["Sites are numbered by element in the order of the structure's list, and are given only where an element's atoms differ by 0.05 e or more.", "A Bader charge is not an oxidation state: in a salt it's usually smaller, and in an alloy it also counts how the atoms share the space.", "Our own script averages the atoms' charges, and gives any maximum of the density on a bond between two like atoms of a non-metal or metalloid to those atoms.", "Electrons between the atoms, as in an electride, count as an atom's unless the density has a maximum there."], "values": {"mean_charges_e": {"Sc": 1.35, "Mg": 1.42, "In": -1.05}, "charges_of_unlike_sites_e": {"In1": -0.97, "In2": -1.13}, "mean_basin_volumes_Å3": {"Sc": 13.2, "Mg": 9.0, "In": 34.9}}, "structure": {"cell": {"a": 8.426, "b": 9.021, "c": 4.493}, "sites": [["Sc", "2a", 0, 0, 0], ["Mg", "4h", 0.2905, 0, 0.5], ["In", "4e", 0.25, 0.25, 0], ["In", "4j", 0, 0.2263, 0.5]], "relaxed_in": "r²SCAN", "starting_structure": "a calculated one from the Alexandria database"}, "ground_state": {"method": "r²SCAN", "program": "our DFT code", "energy_above_hull_meV_per_atom": 65, "magnetic_order": "none"}, "run_times": {"this_property": ["Our DFT code, r²SCAN single point with Bader charges (7 atoms, 512 k-points): 29 s on 4 vCPUs (Intel Xeon)."]}}